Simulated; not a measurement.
{"formula": "Li3YPu2S6", "space_group": "C2/m", "property": "magnetic ground state among collinear orders", "method": {"name": "r²SCAN", "program": "dft", "known_error": "On compounds of Ce, Yb and the actinides in our tests, it told rightly whether a magnet has a net moment or is an antiferromagnet in 29 of 41, and gave moments to 30 of 43 that have no magnetic order."}, "notes": ["The moments are spins alone, and a site's is that within a sphere whose radius is about 0.4 of its atom's shortest bond.", "A label such as S1 counts that element's sites, in the structure's order.", "The values with spin–orbit coupling rest on a further run, with no atom moved and the spins started along c. All the others leave it out. A small change in an actinide's spin doesn't show that the coupling matters little.", "A partly filled 5f shell has several states in r²SCAN, and a calculation can end in one that is up to 0.1 eV per atom above the lowest, with another gap and another ranking of the magnetic orders.", "The moments on plutonium are the spins alone, without the orbital moment, which opposes the spin and is usually as large or larger. The real moments on plutonium, and their order, may be quite different, or they may vanish. With five 5f electrons plutonium's real moment is about 1 μB at most, and with six it is zero, so a larger spin here doesn't mean a larger real moment.", "r²SCAN puts the filled 5f levels of plutonium too high and the empty ones too low, so the real gap may be much wider than r²SCAN's.", "With spin–orbit coupling a gap in r²SCAN is usually too narrow, so it needn't be nearer the real one than the gap without."], "caution": "Some of these results are doubtful; see the notes after them.", "structure": {"cell": {"a": 6.905, "b": 11.956, "c": 6.574, "beta": 110.46}, "sites": [["Li", "2a", 0, 0, 0], ["Li", "4g", 0, 0.3379, 0], ["Y", "2d", 0, 0.5, 0.5], ["Pu", "4h", 0, 0.1671, 0.5], ["S", "4i", 0.2556, 0, 0.7508], ["S", "8j", 0.2521, 0.1638, 0.2482]], "relaxed_in": "r²SCAN", "starting_structure": "a calculated one from the Alexandria database"}, "values": {"magnetic_order": "antiferromagnetic", "kind_of_order_is_decided_in_this_method": true, "net_moment_μB_per_formula_unit": 0.0, "site_moments_μB": {"Pu": [4.71, -4.71], "S1": [0.04, -0.04], "S2": [0.04, -0.04, 0.0]}, "with_spin_orbit": {"sizes_of_spin_moments_μB": {"Pu": 4.53}}, "without_it_on_the_same_k_points": {"sizes_of_spin_moments_μB": {"Pu": 4.71}}}, "ground_state": {"method": "r²SCAN", "program": "dft", "energy_above_hull_meV_per_atom": 9}, "notes_on_the_results": {"notes": ["By their coarse meshes of k-points, the list's energies can be several meV off.", "Spins are opposed in 1/3 of the Pu–Pu pairs at 3.99 Å.", "This is the lowest state found from 13 collinear starts. The list's distances and energies, per Pu, are from rougher runs with fewer k-points, on the structure relaxed from parallel spins. With the two compared states relaxed and with the full k-points, this state lies 5.4 meV per Pu below parallel spins. The list leaves out further states, from +1.9 up.", "In its magnetic order, a distortion shifts atoms by up to 0.01 Å, which is averaged out in the structure that is given.", "The ground state's band edges weren't searched for again with spin–orbit coupling, so its gap with that may be too wide."]}}